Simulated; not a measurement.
{"formula": "Sc6MgAl3", "space_group": "P2_1/m", "property": "magnetic ground state among collinear orders", "method": {"name": "r²SCAN", "program": "dft", "known_error": "On metals with no moment on V to Ni or in an f shell in our tests, it told rightly whether a magnet has a net moment or is an antiferromagnet in 4 of 7, gave moments to 7 of 18 that have no magnetic order, and made weak magnets' moments several times too large. Its competing phases and elements may have used any of our builds. Put on one zero, their energies agreed within 0.13 meV per atom in nine of ten, but about one magnetic run in fifty ended in another state."}, "notes": ["The moments are spins alone, and a site's is that within a sphere whose radius is about 0.4 of its atom's shortest bond.", "A label such as Sc1 counts that element's sites, in the structure's order."], "caution": "Some of these results are doubtful; see the notes after them.", "structure": {"cell": {"a": 8.494, "b": 4.914, "c": 10.715, "beta": 109.15}, "sites": [["Sc", "2e", 0.0441, 0.25, 0.4204], ["Sc", "2e", 0.2309, 0.25, 0.0048], ["Sc", "2e", 0.361, 0.25, 0.3295], ["Sc", "2e", 0.4084, 0.25, 0.6198], ["Sc", "2e", 0.6682, 0.25, 0.2192], ["Sc", "2e", 0.843, 0.25, 0.8244], ["Mg", "2e", 0.54, 0.25, 0.9131], ["Al", "2e", 0.1226, 0.25, 0.7173], ["Al", "2e", 0.7273, 0.25, 0.5277], ["Al", "2e", 0.9603, 0.25, 0.1256]], "relaxed_in": "r²SCAN", "starting_structure": "a calculated one from the Alexandria database"}, "values": {"magnetic_order": "antiferromagnetic", "kind_of_order_is_decided_in_this_method": false, "net_moment_μB_per_formula_unit": 0.0, "site_moments_μB": {"Sc1": [0.15, -0.15], "Sc2": [0.03, -0.03], "Sc3": [0.3, -0.3], "Sc4": [0.24, -0.24], "Sc5": [0.19, -0.19], "Al2": [0.04, -0.04]}, "list_of_orders": [{"order": "the ground state's order (spins opposed in all of the Sc5–Sc5 pairs at 5.24 Å and none of the Sc3–Sc5 pairs at 5.61 Å)", "energy_meV_per_magnetic_atom": -0.7}, {"order": "spins opposed in all of the Sc5–Sc5 pairs at 5.24 Å and all of the Sc3–Sc5 pairs at 5.61 Å (0.2 μB on only 3/4 of the Sc)", "energy_meV_per_magnetic_atom": -0.5}, {"order": "parallel spins", "energy_meV_per_magnetic_atom": 0}]}, "ground_state": {"method": "r²SCAN", "program": "dft", "energy_above_hull_meV_per_atom": 52}, "notes_on_the_results": {"notes": ["By their coarse meshes of k-points, the list's energies can be several meV off.", "The magnetic order is undecided, since the lowest states are too close to rank with confidence. One of them has a net moment of 1.4 μB per formula unit, and the values are for another. Spins are parallel out to 4.91 Å, and opposed in all of the Sc5–Sc5 pairs at 5.24 Å and in none of the Sc1–Sc4 pairs at 5.40 Å. DFT often gives a metal weak moments that the real one lacks, so this one's may not be real.", "This is the lowest state found from 13 collinear starts. The list's distances and energies, per magnetic atom, are from rougher runs with fewer k-points, on the structure relaxed from parallel spins. With the full k-points, and relaxed only where that promised a gain, this state lies 0.9 meV per magnetic atom below parallel spins. Relaxing this order promised next to no gain, so its structure is the one to which the parallel start relaxed. The list leaves out the state without moments, which lies at +6.0. The atoms that count as magnetic here are 2/3 of the Sc."]}}